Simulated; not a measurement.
{"formula": "La6Ir3O", "space_group": "Cmc2_1", "property": "orbital make-up of the electronic states", "method": {"name": "r²SCAN, with Löwdin's projections of the states", "program": "our DFT code", "known_error": "In our tests on 61 crystals, our DFT code and VASP agreed within 0.05 eV on a centre and 1 point on a share nine times in ten, but another choice of orbitals often changes a share by 10 to 60% of itself, and typically moves a centre by 0.1 eV, or by 0.3 for an early metal's d and 0.7 for a metal's p."}, "notes": ["Our DFT code projects the states on free atoms' orbitals, made orthogonal by Löwdin's method, and our own script averages over energy, so counts and shares are approximate.", "A shell's centre is the mean energy of the middle 80% of its filled states, over all its element's atoms, and its marks are the means around their 10% and 90% points. Its count includes its share of the bonds, so a formally empty shell has one too.", "What a shell has below the lowest energy that is counted, as in the 2s bands of N, O and F, is left out, so its count can be short.", "Energies are from the Fermi level, and states are counted down to −12 eV. A shell may have gaps between its marks, so its centre is a mean and needn't be a level. Weight in a distant band can pull a mark far out, and the centre too.", "Densities of states are of both spins, and are converged to about 5%, except beside narrow peaks and in dips. Those at the Fermi level are averaged over about 0.1 eV, so beside a steep edge they take in its tail.", "The rest of the states lies in shells that aren't named, such as most elements' outer s, or in no orbital, as between the atoms. Most metals' empty p shells aren't projected on, so their neighbours' counts and shares take in part of that weight.", "The d shell of La is wide enough to take in part of the neighbours' states, so its weight in the filled states and at the Fermi level can be too high.", "The f shell of La is empty in the free atom, so its count is mixed in from other states, and its weight in the filled states and at the Fermi level depends much on the projection.", "These states are calculated without spin–orbit coupling, which would split Ir 5d."], "values": {"filled_shells": {"La 5d": {"electrons_per_atom": 2.0, "centre_eV": -2.28, "lower_mark_eV": -4.3, "upper_mark_eV": -0.3}, "La 4f": {"electrons_per_atom": 0.2, "centre_eV": -2.42, "lower_mark_eV": -4.4, "upper_mark_eV": -0.4}, "Ir 5d": {"electrons_per_atom": 8.0, "centre_eV": -2.61, "lower_mark_eV": -3.2, "upper_mark_eV": -2.1}, "O 2p": {"electrons_per_atom": 4.7, "centre_eV": -5.01, "lower_mark_eV": -5.2, "upper_mark_eV": -4.4}}, "states_at_the_fermi_level_per_eV_per_atom": 0.67, "mean_states_per_eV_per_atom_in_ranges_from_the_fermi_level": {"−1.5 to 0 eV": 0.47, "−0.3 to 0 eV": 0.52, "0 to 0.3 eV": 0.76, "0 to 1.5 eV": 1.01}, "shares_at_the_fermi_level_percent": {"La 5d": 67, "Ir 5d": 8, "La 4f": 6, "O 2p": 1, "the rest": 19}, "states_at_the_fermi_level_per_eV_per_atom_of_its_element": {"La 5d": 0.75, "La 4f": 0.065, "Ir 5d": 0.17, "O 2p": 0.041}}, "structure": {"cell": {"a": 11.343, "b": 14.436, "c": 6.913}, "sites": [["La", "4a", 0, 0.0512, 0], ["La", "4a", 0, 0.2132, 0.4935], ["La", "8b", 0.1587, 0.2762, 0.9688], ["La", "8b", 0.1655, 0.4723, 0.4756], ["Ir", "4a", 0, 0.3913, 0.7515], ["Ir", "8b", 0.1776, 0.108, 0.7039], ["O", "4a", 0, 0.2031, 0.1382]], "relaxed_in": "r²SCAN", "starting_structure": "a calculated one from the Alexandria database"}, "ground_state": {"method": "r²SCAN", "program": "our DFT code", "energy_above_hull_meV_per_atom": 19, "magnetic_order": "none"}, "notes_on_the_results": {"notes": ["Within 1.5 eV of the Fermi level the density of states, per eV and atom and averaged over about 0.1 eV, is highest (1.65) at +1.45 eV. Unaveraged, it is under 0.002, as in a gap or a very light band, from about −1.93 to −1.33 eV."]}, "run_times": {"this_property": ["Our DFT code, r²SCAN single point with density of states (20 atoms, 80 k-points, 640-point k-mesh for the density of states): 3.5 min on 16 vCPUs (AMD EPYC)."]}}